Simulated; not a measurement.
{"formula": "MgZrIrIn", "space_group": "F-43m", "property": "point defect", "of": {"defect": "Ge on In's site"}, "method": {"name": "HSE06 supercell at one k-point, with the atoms held where r²SCAN left them after a search in PBEsol, and corrected for its size", "program": "VASP 6.6.1, with our DFT code for the band gap and the permittivities, and pydefect 0.10.1 for the correction"}, "notes": ["Charges from +1 to −1 were calculated, in a supercell of 52 atoms whose images lie 10.4 Å apart. There, at one mean-value k-point, away from Γ, VASP relaxed ten defect structures with PBEsol, and then, with r²SCAN, the best at each charge that the defect held. A relaxation stops, often at its first step in the second functional, once it is predicted to gain under 4 meV more in the first or 8 meV in the second, and that gain is counted. One that runs out of steps may have up to 50 meV left. The size correction (after Kumagai and Oba) uses a static permittivity of 36.", "Only the nearest neighbours are listed, so longer bonds may be left out.", "A shallow level's depth isn't the hybrid's own, since the model takes its mass and permittivity from the study in r²SCAN.", "The remaining notes are on the crystal's structure and ground state.", "In an intermetallic compound, boride, carbide or silicide of a transition metal, the gap in r²SCAN can be too wide as well as too narrow."], "caution": "Some of these results are doubtful; see the notes after them.", "values": {"host_band_gap_eV": 1.1, "stable_charges": [1, 0], "transition_levels": [{"charges": "+1/0", "above_valence_band_eV": 1.09, "below_conduction_band_eV": 0.01, "kind": "shallow donor"}]}, "structure": {"cell": {"a": 6.596}, "sites": [["Mg", "4a", 0, 0, 0], ["Zr", "4c", 0.25, 0.25, 0.25], ["Ir", "4b", 0.5, 0.5, 0.5], ["In", "4d", 0.75, 0.75, 0.75]], "relaxed_in": "r²SCAN", "starting_structure": "a calculated one from the Open Quantum Materials Database"}, "ground_state": {"method": "r²SCAN", "program": "our DFT code", "energy_above_hull_meV_per_atom": 28, "magnetic_order": "none"}, "notes_on_the_results": {"notes": ["VASP then ran HSE06 on two of the defect's structures and on the perfect cell, with the atoms held. Those are the states that were stable in r²SCAN or might become so, and the hybrid hasn't tested any other charge. The valence-band top is the perfect cell's highest level, moved by r²SCAN's step from its k-point to the true top, and the gap of 1.1 eV is HSE06's by our DFT code. These values leave out spin–orbit coupling, which narrows the ground state's gap by 0.02 eV.", "As the Fermi level rises through the gap, the defect's charge goes from +1 to 0. (+1/0) is shallow: no deeper state of its electron was found, and a hydrogen-like model with a calculated band mass of 1.1 free-electron masses binds it by roughly 0.011 eV. No negative state was found to be stable in the gap.", "Counting from the valence-band top, the study from r²SCAN's energies, in the same gap, has (+1/0) shallow, about 0.011 eV from the conduction-band bottom by a hydrogen-like model.", "At a charge of +1, it has 4 Ir at 2.71 to 2.74 Å, 4 Mg at 2.78 Å and 6 Zr at 3.28 to 3.31 Å, where In had 4 Mg at 2.86 Å, 4 Ir at 2.86 Å and 6 Zr at 3.30 Å.", "In HSE06 some of the charge is in a band at a charge of 0, so that state is left out.", "This method can miss carriers that trap themselves on low-spin Co in its oxides, so it may miss one on Ir here, and a shallow level may in truth be deep. At a charge of −1 the extra electrons spread widely from each of the search's usual starting structures that settled in PBEsol, whose conduction band lies too low. So four distorted starting structures were relaxed again at a k-point where that band lies 0.29 eV higher. None gave a settled structure with those electrons localised in the gap. A DX centre isn't ruled out.", "These further numbers aren't settled. A state at a charge of 0 isn't counted, since some of the charge is in a band. If it is counted, then by HSE06's own states, at +1 and 0, (+1/0) lies 0.01 eV below the conduction-band bottom. The energy of so spread an electron depends on the cell. At its one k-point, the perfect crystal's lowest empty level lies 0.23 eV above the conduction-band bottom, and the electron gains up to 0.14 eV by exchange with itself."], "on_the_method": {"known_error": "Twenty donors' levels were 0.13 eV from measured ones on average, but the eight deeper than 0.1 eV were 0.3 off and the worst 1.2."}}, "run_times": {"this_property": ["Our DFT code, r²SCAN single point (4 atoms, 5×5×5 k-mesh): 4 s on 4 vCPUs (AMD EPYC).", "Our DFT code, HSE06 single point with band energies (4 atoms, 6×6×6 k-mesh, bands at 2 k-points): 23 s on 16 vCPUs (AMD EPYC).", "Our DFT code, r²SCAN single point with band energies (4 atoms, 7×7×7 k-mesh, bands at 4 k-points): 3 s on 4 vCPUs (AMD EPYC).", "Our DFT code, r²SCAN DFPT Γ-point phonons, permittivity and Born charges with their ground state (4 atoms, 6×6×6 k-mesh, further k-points of its own for the field's response): 15 s on 4 vCPUs (AMD EPYC).", "pydefect, finite-size charge corrections, 10 runs: 2 s each on 4 vCPUs, summing to 20 s.", "Its runs, timed or not, include those on the perfect crystal, and the semilocal search for the defect's structures."]}}